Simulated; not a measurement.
{"formula": "SrNi2P2", "space_group": "I4/mmm", "property": "dilute substitutional solute", "of": {"solute": "Mn"}, "method": {"name": "r²SCAN supercell, relaxed in a fixed cell and corrected for its strain", "program": "dft", "known_error": "In pure non-magnetic metals, plain r²SCAN missed 22 measured heats of solution by 0.13 eV on average and up to 0.5, 32 changes of volume by 0.6 Å³ and up to 3.8, with transition metals' the worst, and 18 bindings with a vacancy by 0.07 eV and up to 0.2, and all three heats at saturation were 0.3 to 0.7 eV too high; no compound was checked."}, "notes": ["One atom of Mn took the place of one of Ni or Sr or P in a supercell of 60 atoms that repeats every 11.0 Å, and the atoms were relaxed in the fixed cell. Each of three unlike sites was calculated."], "caution": "Some of these results are doubtful; see the notes after them.", "structure": {"cell": {"a": 3.888, "c": 11.101}, "sites": [["Sr", "2a", 0, 0, 0], ["Ni", "4d", 0, 0.5, 0.25], ["P", "4e", 0, 0, 0.3485]], "relaxed_in": "r²SCAN", "starting_structure": "a calculated one from the Materials Cloud three-dimensional crystals database, as copied in the data set Massive Atomic Diversity"}, "values": {"replaces": "Ni", "heat_of_solution_from_its_element_eV": -0.73, "chemical_potential_of_the_replaced_atom_for_that_heat_from_its_element_eV": -0.71, "heat_of_solution_at_saturation_eV": 0.29, "change_of_volume_Å3_per_solute_atom": 2.9, "solute_moment_μB": 2.8}, "ground_state": {"method": "r²SCAN", "program": "dft", "energy_above_hull_meV_per_atom": 0, "magnetic_order": "none"}, "notes_on_the_results": {"notes": ["Its heat of solution on Ni is −0.73 eV, counted from antiferromagnetic δ-Mn (space group Im-3m, lower in r²SCAN than its usual form), so dissolving it gives off heat. That is for the growth of the host that favours the solute most, with a chemical potential, counted from the element at 0 K, of −0.71 eV for Ni, in equilibrium with solid Sr₃P₄ from the Materials Project and solid SrNi₉P₅ from the Materials Project. The heat would be 0.90 eV on Sr and 1.51 eV on P, in the growth that favours each. So those differences needn't be site preferences. The Mn prefers the site of Ni to that of Sr by 1.62 eV where the host is grown poorest in Ni or Sr, and the site of Ni to that of Sr by 1.77 eV where it is poorest in P. At saturation the heat on Ni is 0.29 eV, with chemical potentials, counted from the elements at 0 K, of −1.02 eV for Mn and −0.71 eV for Ni, in equilibrium with solid SrMn₂P₂ (structure by analogy). That heat depends on how stable solid SrMn₂P₂ really is, for which only a predicted structure was used. The higher the heat at saturation, the less dissolves.", "With the Mn on Ni, relaxing moves the nearest atoms: 4 P by 0.06 Å outwards. The Mn stays on the site, and as nearest neighbours has 4 P at 2.29 Å and 4 Ni at 2.75 Å. By the cell's stress and the host's bulk modulus, each atom of Mn would swell the crystal by 2.9 Å³, or 17% of a mean atom's volume. The Mn has a moment of 2.83 μB. A real solute's may fluctuate or be screened, which this calculation can't show, and its size and heat depend on it. The cell has a net moment of 2.64 μB, along the solute's.", "On Sr the Mn would change the volume by −3.8 Å³, ends 1.19 Å off the site, has a moment of 4.04 μB, and has 4 Ni at 2.61 Å and 5 P at 2.70 to 2.82 Å. On P it would change the volume by +1.6 Å³, has a moment of 3.97 μB, and has 4 Ni at 2.50 Å and 1 P at 2.65 Å.", "No site between the atoms was calculated. Each cell was relaxed again after the Mn had been pushed 0.3 Å off its place, so that no symmetry could hold it. That lowered the cell's energy by 0.48 eV for the lone Mn on Sr, and the results above are for that form. A lower form may still have been missed. Zero-point motion and the entropy of vibrations are left out."]}, "run_times": {"this_property": ["Choice of a supercell: 3 s on 16 vCPUs (AMD EPYC).", "r²SCAN single point, 3 runs (5 atoms, 1,728 k-points): 13 to 14 s each on 4 vCPUs (AMD EPYC), summing to 41 s.", "r²SCAN single point, 8 runs (60 atoms, spin-polarised): from 31 s (16 k-points) to 8.5 min (144 k-points) on 16 vCPUs (AMD EPYC), summing to 23 min.", "r²SCAN relaxation in a fixed cell, 13 runs (60 atoms, 16 k-points): from 19 s (4 steps) to 3.2 min (spin-polarised, 8 steps) on 16 vCPUs, summing to 16 min.", "Together these used 10 vCPU-hours.", "Its runs, timed or not, include those on the perfect crystal, but not any shared ones behind its elements' energies and its competing phases."]}}